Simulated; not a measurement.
{"formula": "Ba2CaMoO6", "space_group": "Fm-3m", "property": "spin–orbit splittings at the band edges", "method": {"name": "r²SCAN with spin–orbit coupling", "program": "dft", "known_error": "In our tests on 11 semiconductors with no atom heavier than tellurium, r²SCAN's split-off energies were typically 5% under the measured ones (in Carrier and Wei, arXiv:cond-mat/0403409), while its gaps are usually too narrow, and its spin splittings have had only one test against measurement (Sakano et al., arXiv:1205.3005)."}, "notes": ["The bands, and so the gap, were made self-consistent with spin–orbit coupling, with no atom moved.", "The crystal has an inversion, which with time reversal keeps every level twofold, so no band's spins are split.", "The remaining notes are on the crystal's structure and ground state.", "The gap in r²SCAN is typically 20 to 30% too narrow, by our tests."], "structure": {"cell": {"a": 8.391}, "sites": [["Ba", "8c", 0.25, 0.25, 0.25], ["Ca", "4a", 0, 0, 0], ["Mo", "4b", 0.5, 0.5, 0.5], ["O", "24e", 0.2712, 0, 0]], "relaxed_in": "r²SCAN", "starting_structure": "a measured one from the Crystallography Open Database"}, "values": {"r²SCAN_gap_without_the_coupling_eV": 2.5, "r²SCAN_gap_with_the_coupling_eV": 2.5, "valence_top_at": "Γ", "conduction_bottom_at": "X", "valence_split_off_energy_eV": 0.018, "valence_spin_splitting_meV": 0, "valence_spin_splitting_coefficient_α_eV_Å": 0, "conduction_spin_splitting_meV": 0, "conduction_spin_splitting_coefficient_α_eV_Å": 0}, "ground_state": {"method": "r²SCAN", "program": "dft", "energy_above_hull_meV_per_atom": 0, "magnetic_order": "none"}, "notes_on_the_results": {"notes": ["Without the coupling, the valence edge at Γ is a threefold level. With it, the edge there is fourfold, counting spins, and a twofold level lies 18 meV lower, which is the split-off energy.", "Without the coupling, the conduction edge isn't a threefold level that lies clear of the other bands, so it gets no split-off energy."]}, "run_times": {"this_property": ["r²SCAN+SOC single point with band energies (10 atoms, 4×4×4 k-mesh, with a search for the band edges): 27 s on 16 vCPUs (AMD EPYC)."]}}